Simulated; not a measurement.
{"formula": "CaLa4S5", "space_group": "I4/m", "property": "relaxed structure and formation energy", "method": {"name": "r²SCAN+rVV10", "program": "dft", "known_error": "On compounds with a large volume per atom in our tests, it missed measured formation enthalpies by 0.06 eV per atom and volumes by 1.7% on average. Its competing phases and elements may have used any of our builds. Put on one zero, their energies agreed within 0.13 meV per atom in nine of ten, but about one magnetic run in fifty ended in another state."}, "notes": ["A learned potential took the relaxation's first steps, and DFT finished it. No distortion of lower symmetry was looked for, except any that an order of spins or orbitals brings, so the crystal may be unstable against one.", "The hull is built from a list of measured and predicted phases of these elements, in the same method. Most of those were relaxed by a learned potential and then loosely by DFT, which in a few left the potential's cell as it was.", "The states at the Fermi level are averaged over about 0.1 eV.", "A label such as S1 counts that element's sites, in the structure's order.", "The formation energy is relative to fcc Ca, double hcp La and orthorhombic S₈.", "Our list of phases has no other structure of this formula, so none was compared."], "values": {"formation_energy_eV_per_atom": -2.44, "energy_above_hull_meV_per_atom": 30, "cohesive_energy_eV_per_atom": 5.89, "band_gap_eV": 0.0, "states_at_fermi_level_per_eV_per_atom": 0.44, "unenhanced_sommerfeld_coefficient_mJ_per_K2_per_mol_of_atoms": 1.03, "density_g_per_cm3": 5.06, "volume_Å3_per_atom": 24.79, "magnetic_order": "none", "dimensions_of_bonding": 3, "is_polar": false, "nearest_neighbours_Å": {"Ca–S": 2.83, "La–S": 2.92}, "neighbours": {"Ca": "6 S (4 at 2.83 and 2 at 2.92 Å) [CaS₆ octahedron]", "La": "6 S (4 at 2.92, 1 at 2.93 and 1 at 2.98 Å) [LaS₆ octahedron]", "S1": "2 Ca at 2.92 Å and 4 La at 2.92 Å", "S2": "1 Ca at 2.83 Å and 5 La (3 at 2.92, 1 at 2.93 and 1 at 2.98 Å)"}, "lowest_mixture_of_other_formulas": [{"formula": "LaS", "space_group": "Fm-3m", "share_of_atoms": 0.8, "formation_energy_eV_per_atom": -2.466, "structure_is_from": "the Materials Project"}, {"formula": "CaS", "space_group": "Fm-3m", "share_of_atoms": 0.2, "formation_energy_eV_per_atom": -2.485, "structure_is_from": "the Materials Project"}], "energy_above_that_mixture_meV_per_atom": 30}, "structure": {"cell": {"a": 9.219, "c": 5.833}, "sites": [["Ca", "2a", 0, 0, 0], ["La", "8h", 0.1988, 0.4013, 0], ["S", "2b", 0, 0, 0.5], ["S", "8h", 0.0978, 0.7085, 0]], "relaxed_in": "r²SCAN+rVV10", "before_relaxation": {"source": "a calculated one from the Alexandria database", "space_group": "I4/m", "cell": {"a": 9.242, "c": 5.856}, "sites": [["Ca", "2a", 0, 0, 0], ["La", "8h", 0.1983, 0.4008, 0], ["S", "2b", 0, 0, 0.5], ["S", "8h", 0.0983, 0.7076, 0]]}}, "notes_on_the_results": {"notes": ["Through its 6 S, Ca shares edges with 12 La, and corners with 2 Ca (Ca–S–Ca 180°) and 4 La. Through its 6 S, La shares edges with 3 Ca and 9 La, and corners with 1 Ca and 5 La (La–S–La 176 to 180°).", "The relaxed crystal is itself among the listed phases, one from Alexandria.", "No lower state came from starting with parallel spins."]}, "run_times": {"relaxation_and_ground_state": ["The learned potential PET-MAD, first guess at the structure, which DFT may not use (10 atoms): 11 s on 4 vCPUs (AMD EPYC).", "r²SCAN+rVV10 single point, 2 runs (10 atoms): 12 s (45 k-points, spin-polarised) and 14 s (160 k-points, light settings) on 4 vCPUs (AMD EPYC).", "r²SCAN+rVV10 single point, 3 runs (10 atoms): from 7 s to 9 s (both of those: 160 k-points, spin-polarised, light settings) on 16 vCPUs (AMD EPYC), summing to 24 s.", "r²SCAN+rVV10 relaxation (10 atoms, 160 k-points, 4 steps): 8 s on 16 vCPUs (AMD EPYC).", "r²SCAN+rVV10 single point with band energies (10 atoms, 180 k-points, bands at 125 k-points): 12 s on 16 vCPUs (AMD EPYC).", "Together these used 14 vCPU-minutes."]}}